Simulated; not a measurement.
{"formula": "LaNi4Sb12", "space_group": "Im-3", "property": "relaxed structure and formation energy", "method": {"name": "r²SCAN", "program": "dft", "known_error": "On compounds other than oxides and halides in our tests, it missed measured formation enthalpies by 0.06 eV per atom and volumes by 1.6% on average. Its competing phases and elements may have used any of our builds. Put on one zero, their energies agreed within 0.13 meV per atom in nine of ten, but about one magnetic run in fifty ended in another state."}, "notes": ["A learned potential took the relaxation's first steps, and DFT finished it. No distortion of lower symmetry was looked for, except any that an order of spins or orbitals brings, so the crystal may be unstable against one.", "The values with spin–orbit coupling rest on a further run, with no atom moved. All the others leave it out.", "The hull is built from a list of measured and predicted phases of these elements, in the same method. Most of those were relaxed by a learned potential and then loosely by DFT, which in a few left the potential's cell as it was.", "In our tests the cohesive energies of 22 transition metals missed by 0.4 eV per atom on average, and a compound carries its elements' errors in proportion.", "The states at the Fermi level are averaged over about 0.1 eV.", "The formation energy is relative to double hcp La, ferromagnetic fcc Ni and rhombohedral Sb.", "Our list of phases has no other structure of this formula, so none was compared."], "values": {"formation_energy_eV_per_atom": -0.239, "energy_above_hull_meV_per_atom": 81, "cohesive_energy_eV_per_atom": 3.36, "band_gap_eV": 0.0, "states_at_fermi_level_per_eV_per_atom": 0.67, "unenhanced_sommerfeld_coefficient_mJ_per_K2_per_mol_of_atoms": 1.58, "density_g_per_cm3": 7.62, "volume_Å3_per_atom": 23.51, "magnetic_order": "none", "formation_energy_with_spin_orbit_eV_per_atom": -0.236, "band_gap_with_spin_orbit_eV": 0.0, "states_at_fermi_level_with_spin_orbit_per_eV_per_atom": 0.68, "dimensions_of_bonding": 3, "is_polar": false, "nearest_neighbours_Å": {"Ni–Sb": 2.59, "La–Sb": 3.46}, "neighbours": {"La": "12 Sb at 3.46 Å [distorted icosahedron]", "Ni": "6 Sb at 2.59 Å [octahedron, angles 85 to 95°]", "Sb": "2 Ni at 2.59 Å (127° apart), 2 Sb at 2.98 and 3.04 Å and 1 La at 3.46 Å"}, "lowest_mixture_of_other_formulas": [{"formula": "NiSb2", "space_group": "Pnnm", "share_of_atoms": 0.706, "formation_energy_eV_per_atom": -0.193, "structure_is_from": "the Materials Project"}, {"formula": "La2Sb5", "space_group": "P2_1/m", "share_of_atoms": 0.206, "formation_energy_eV_per_atom": -0.896, "structure_is_by_analogy": true}, {"formula": "Sb", "share_of_atoms": 0.088}], "energy_above_that_mixture_meV_per_atom": 81}, "structure": {"cell": {"a": 9.28}, "sites": [["La", "2a", 0, 0, 0], ["Ni", "8c", 0.25, 0.25, 0.25], ["Sb", "24g", 0, 0.1603, 0.3362]], "relaxed_in": "r²SCAN", "before_relaxation": {"source": "a calculated one from the Open Quantum Materials Database", "space_group": "Im-3", "cell": {"a": 9.323}, "sites": [["La", "2a", 0, 0, 0], ["Ni", "8c", 0.25, 0.25, 0.25], ["Sb", "24g", 0, 0.1611, 0.3359]]}}, "notes_on_the_results": {"notes": ["The relaxed crystal is itself among the listed phases, one built by analogy with a form of LaFe₄Sb₁₂.", "No lower state came from starting with parallel or opposed spins."]}, "run_times": {"relaxation_and_ground_state": ["The learned potential PET-OMat, first guess at the structure, which DFT may not use (17 atoms): 8 s on 4 vCPUs (AMD EPYC).", "r²SCAN single point, 7 runs (17 atoms): from 17 s (5×5×5 k-mesh, light settings) to 32 s (5×5×5 k-mesh, spin-polarised, light settings) on 4 vCPUs (Intel Xeon), summing to 3.0 min.", "r²SCAN single point, 3 runs (spin-polarised, light settings): from 18 s (34 atoms, 54 k-points) to 34 s (17 atoms, 5×5×5 k-mesh) on 16 vCPUs (Intel Xeon), summing to 81 s.", "r²SCAN relaxation (17 atoms, 5×5×5 k-mesh, 4 steps): 12 s on 16 vCPUs (Intel Xeon).", "r²SCAN single point with band energies (17 atoms, 5×5×5 k-mesh, bands at 35 k-points): 15 s on 16 vCPUs (Intel Xeon).", "r²SCAN single point with density of states (17 atoms, 4×4×4 k-mesh, 8×8×8 k-mesh for the density of states): 5 s on 16 vCPUs (AMD EPYC).", "r²SCAN+SOC single point with density of states (17 atoms, 4×4×4 k-mesh, 8×8×8 k-mesh for the density of states): 17 s on 16 vCPUs (AMD EPYC).", "Together these used 47 vCPU-minutes."]}}